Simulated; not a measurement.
{"title": "First ligand exchange, on hydroxylated α-Al₂O₃(0001), with 15.3 bridging OH per nm²: SiH₂(NEt₂)₂ binds at O–H and loses NEt₂ as HNEt₂", "sort": "first ligand exchange", "process": "Steps of this sort occur in a precursor's half-cycle of atomic layer deposition. These molecules and this surface are one of many combinations that were calculated for comparison, and need not be a working process.", "equation": "O–H* + SiH₂(NEt₂)₂ → O–SiH₂(NEt₂)* + HNEt₂", "notation": "A star marks what is bound to the surface. NEt₂ is diethylamido.", "surface": "hydroxylated α-Al₂O₃(0001), with 15.3 bridging OH per nm²", "molecules": ["SiH₂(NEt₂)₂, bis(diethylamino)silane (BDEAS)", "HNEt₂, diethylamine"], "series": [{"series": "on several surfaces: SiH₂(NEt₂)₂ binds at X–H and loses NEt₂ as HNEt₂", "what_changes": "the surface", "here": "hydroxylated α-Al₂O₃(0001), with 15.3 bridging OH per nm²"}, {"series": "on hydroxylated α-Al₂O₃(0001), with 15.3 bridging OH per nm²: SiH₂L₂ binds at O–H and loses L as HL", "what_changes": "the ligand L", "here": "NEt₂"}, {"series": "on hydroxylated α-Al₂O₃(0001), with 15.3 bridging OH per nm²: a precursor of Si binds at O–H and loses NEt₂ as HNEt₂", "what_changes": "the rest of the precursor", "here": "SiH₂(NEt₂)₂"}, {"series": "on hydroxylated α-Al₂O₃(0001), with 15.3 bridging OH per nm²: SiH₂(NEt₂)₂ loses one NEt₂ after another, the first as it arrives from the gas", "what_changes": "the number of ligands already lost", "here": 0}], "method": {"slab": "The slab was cut from the bulk crystal, with 4 Al–O₃–Al layers, of which the lowest is held. Each outer Al was replaced by three H. Its back is bare and relaxed. The cell has r²SCAN+rVV10's own lattice constants. For this record DFT relaxed all but the 35 held atoms of the slab's 154 (Al₄₉H₂₁O₈₄), in a periodic cell of 12.58 by 12.58 Å at 120° (1.37 nm²) that is 27.5 Å high.", "dft": "Plane-wave PAW DFT in our DFT code, with a cutoff of 540 eV (around which the plane waves fade out), the Γ point alone, Gaussian smearing of 0.01 eV and a dipole correction. Each gas is one molecule in a box, at the same cutoff. Structures were converged on r²SCAN+rVV10's own forces, to 0.03 eV/Å unless a doubt says otherwise, by our optimiser, in which a learned potential only chooses the next point. Each energy is then a single point with a search for lower electronic states, magnetic ones included. The values in HSE06-D3(BJ), rev-vdW-DF2, RPBE and ωB97M-V are such single points on r²SCAN+rVV10's structures, and not those methods' own minima or saddles. RPBE has no dispersion term, so can put a state that dispersion binds, as it does a large adsorbed molecule, far too high.", "search": "Paths were searched with the potential PET-MAD (PET-MAD-S 1.6, learned from r²SCAN without spin), with D3(BJ) added. From 18 choices of reacting atoms it relaxed 218 poses with the bonds half made, tried to climb from 32 of them to saddles, and drove the bonds from 20 other starts, and found 20 paths, repeats included. The choices were of these sorts: at an OH bonded to two Al, with that group's own hydrogen; at an OH bonded to two Al, with the proton of a neighbour, an OH bonded to two Al. A second learned potential made 192 further searches for saddles and relaxed 200 poses of the adsorbed gas. The path that is given began as the second potential's proposal. 5 of the lowest paths were then tried in DFT. The record gives one that runs downhill from the gas if there is one, and otherwise the lowest, preferring those without side reactions. Each saddle has a negative curvature in DFT, and was followed down on both sides. A lower path, or another reaction altogether, may exist. Any barrier between the gas and the path's start wasn't searched for in DFT.", "zero_point_terms": "They are harmonic, from the vibrations of 19 atoms at and around the reacting bonds, with all the others held. Each is for r²SCAN+rVV10's own states, and needn't suit a method whose value is between others. None is given for a value whose free molecule isn't wholly among those atoms.", "warnings": "The optimiser's points go through the program's interface for dynamics, which can warn of a trajectory's energy whenever the search jumps to an unrelated structure. A real change of electronic state at a given structure shows against its single point, and is then listed as a doubt."}, "known_errors": ["This sort of step missed our check against measurements. Against 4 measured apparent activation energies, of silanes with silica's OH and of water with Al–CH₃, with zero-point terms added, r²SCAN+rVV10 was off by 0.27 eV on average (31% of their mean size), and too low in 2. On the same structures the error was 0.26 eV (30%) in HSE06-D3(BJ), 0.28 eV (33%) in rev-vdW-DF2, 0.48 eV (56%) in RPBE. Of 5 differences over 0.3 eV between those cases, r²SCAN+rVV10 had the right sign in 3, and was off by 0.45 eV (55%) on average. One reference was measured in supercritical CO₂, and one is our slope through two measured rates. No barrier of a metal precursor, or on a nitride, was checked. As a rough test of energies, one molecule's ligand exchanges in r²SCAN+rVV10 released this share of a whole cycle's measured heat, which includes the film's condensation: 72% for Al₂O₃.", "In 97 random steps of this kind, searched with one potential, a second search with twice the tries found a path more than 0.1 eV lower, or one with no barrier, in 16, where barriers averaged 0.9 eV. Three slower ones hadn't ended, and neither search can find a mechanism that wasn't among its routes.", "On our structures, mostly of non-metals, VASP's single points repeated 133 of r²SCAN+rVV10's barriers to 0.008 eV on average (1% of their mean size), and 159 reaction energies to 0.012 eV (1%). A finer k-mesh moved such values by under 0.01 eV on average (under 1%), and by 0.17 eV at most.", "Energies are electronic ones, extrapolated to no smearing, with no zero-point, thermal or entropy terms and no spin–orbit coupling. They hold for this slab and coverage, and the slab's size wasn't varied for this case."], "reacting_bonds": {"site_and_mechanism": "at an OH bonded to two Al, with the proton of a neighbour, an OH bonded to two Al", "bonds_to_form": ["H144–N160", "Si155–O128"], "bonds_to_break": ["O124–H144"], "pairs_that_the_search_drew_together": ["H151–O124"], "bonds_free_to_break_or_stay": ["Si155–N160", "O128–H151"]}, "outcome": "One saddle was found on the path.", "values": [{"quantity": "barrier", "definition": "The energy of the saddle less that of the adsorbed complex. The path itself starts 0.17 eV above the latter, and no barrier between those two was calculated.", "eV": {"r²SCAN+rVV10": 0.62, "HSE06-D3(BJ)": 0.59, "rev-vdW-DF2": 0.55, "RPBE": 1.3, "ωB97M-V": 0.77}, "agreement": "The slab's 4 methods with dispersion span 0.22 eV, or 35% of r²SCAN+rVV10's value.", "zero_point_term_to_add_eV": {"r²SCAN+rVV10": -0.09}}, {"quantity": "saddle's energy from the gas", "definition": "The energy of the saddle less that of the reactants apart. It's negative where the saddle lies below the gas's level.", "eV": {"r²SCAN+rVV10": -0.17, "HSE06-D3(BJ)": -0.31, "rev-vdW-DF2": -0.13, "RPBE": 1.69, "ωB97M-V": -0.09}, "agreement": "The slab's 4 methods with dispersion agree on the sign, and span 0.22 eV, or 129% of r²SCAN+rVV10's value. RPBE, without dispersion, has the opposite sign to r²SCAN+rVV10."}, {"quantity": "reverse barrier", "definition": "The energy of the saddle less that of the path's end.", "eV": {"r²SCAN+rVV10": 1.2, "HSE06-D3(BJ)": 1.2, "rev-vdW-DF2": 1.05, "RPBE": 1.32, "ωB97M-V": 1.39}, "agreement": "The slab's 4 methods with dispersion span 0.34 eV, or 28% of r²SCAN+rVV10's value.", "zero_point_term_to_add_eV": {"r²SCAN+rVV10": -0.13}}, {"quantity": "largest rise", "definition": "Each method's own largest rise from one state to a later one, between the reactants and the products, among the states that it calculated. In r²SCAN+rVV10 it's from the adsorbed complex to the saddle.", "eV": {"r²SCAN+rVV10": 0.62, "HSE06-D3(BJ)": 0.63, "rev-vdW-DF2": 0.55, "RPBE": 1.69, "ωB97M-V": 0.77}, "agreement": "The slab's 4 methods with dispersion span 0.22 eV, or 35% of r²SCAN+rVV10's value.", "zero_point_term_to_add_eV": {"r²SCAN+rVV10": -0.09}}, {"quantity": "adsorption energy", "definition": "The energy of the adsorbed complex less that of the reactants apart. It's negative where the gas binds, before it reacts. Only places near the reacting sites were searched.", "eV": {"r²SCAN+rVV10": -0.8, "HSE06-D3(BJ)": -0.9, "rev-vdW-DF2": -0.68, "RPBE": 0.39, "ωB97M-V": -0.86}, "agreement": "The slab's 4 methods with dispersion agree on the sign, and span 0.22 eV, or 27% of r²SCAN+rVV10's value. RPBE, without dispersion, has the opposite sign to r²SCAN+rVV10."}, {"quantity": "reaction energy", "definition": "The energy of the products apart less that of the reactants apart. It's negative where the step releases energy. The surface after was relaxed from this path's end, and may not be in its lowest form.", "eV": {"r²SCAN+rVV10": -0.79, "HSE06-D3(BJ)": -0.89, "rev-vdW-DF2": -0.65, "RPBE": 0.04, "ωB97M-V": -0.84}, "agreement": "The slab's 4 methods with dispersion agree on the sign, and span 0.24 eV, or 30% of r²SCAN+rVV10's value. RPBE, without dispersion, has the opposite sign to r²SCAN+rVV10."}, {"quantity": "reaction energy to the lowest product found", "definition": "The same equation's energy, to the lowest product of a separate search over sites and conformers, which a learned potential proposed and DFT relaxed. No path to that product was calculated. This case's series take this value. Its route or site, before it relaxed: at an OH bonded to two Al, with that group's own hydrogen. In it O114 is bonded to Si155, Al110 and Al100; Si155 is bonded to H156, H157, O114 and N175.", "eV": {"r²SCAN+rVV10": -1.12, "HSE06-D3(BJ)": -1.21, "rev-vdW-DF2": -1.01, "RPBE": -0.28, "ωB97M-V": -1.15}, "agreement": "The slab's 4 methods with dispersion agree on the sign, and span 0.20 eV, or 18% of r²SCAN+rVV10's value. RPBE, without dispersion, has the same sign as r²SCAN+rVV10."}, {"quantity": "reaction energy before anything leaves", "definition": "The energy of the path's end less that of the reactants apart.", "eV": {"r²SCAN+rVV10": -1.37, "HSE06-D3(BJ)": -1.51, "rev-vdW-DF2": -1.18, "RPBE": 0.37, "ωB97M-V": -1.49}, "agreement": "The slab's 4 methods with dispersion agree on the sign, and span 0.33 eV, or 24% of r²SCAN+rVV10's value. RPBE, without dispersion, has the opposite sign to r²SCAN+rVV10."}, {"quantity": "desorption energy of what leaves", "definition": "The energy of the products apart less that of the path's end. It includes the surface's relaxation afterwards, and no barrier to it was searched for.", "eV": {"r²SCAN+rVV10": 0.58, "HSE06-D3(BJ)": 0.63, "rev-vdW-DF2": 0.53, "RPBE": -0.33, "ωB97M-V": 0.65}, "agreement": "The slab's 4 methods with dispersion agree on the sign, and span 0.12 eV, or 21% of r²SCAN+rVV10's value. RPBE, without dispersion, has the opposite sign to r²SCAN+rVV10."}], "rate_constants": {"about": "log₁₀ of rates in s⁻¹ over one saddle at one site, by harmonic transition-state theory. Each takes its method's energies, and r²SCAN+rVV10's quantum vibrations of the atoms that the zero-point terms cover, with those under 50 cm⁻¹ raised to that. The spread is that of the methods with dispersion. It isn't the whole error, since tunnelling, other paths, anharmonic motion and the other atoms' entropy are left out. None is given where a barrier is too low for the theory, or from a molecule that the method binds by under 3kT. They haven't been checked against measurements, and aren't rates of growth or etching.", "tables": [{"of": "From the adsorbed complex over the saddle. The molecule can desorb instead, so this doesn't rank gases by how readily they react.", "rates": [{"celsius": 100, "log10_per_second": {"r²SCAN+rVV10": 5.1, "HSE06-D3(BJ)": 5.5, "rev-vdW-DF2": 6.0, "RPBE": null, "ωB97M-V": 3.1}, "spread_in_decades": 2.9}, {"celsius": 200, "log10_per_second": {"r²SCAN+rVV10": 6.5, "HSE06-D3(BJ)": 6.9, "rev-vdW-DF2": 7.3, "RPBE": null, "ωB97M-V": 4.9}, "spread_in_decades": 2.4}, {"celsius": 300, "log10_per_second": {"r²SCAN+rVV10": 7.4, "HSE06-D3(BJ)": 7.8, "rev-vdW-DF2": 8.1, "RPBE": null, "ωB97M-V": 6.2}, "spread_in_decades": 1.9}, {"celsius": 400, "log10_per_second": {"r²SCAN+rVV10": 8.1, "HSE06-D3(BJ)": 8.4, "rev-vdW-DF2": 8.6, "RPBE": null, "ωB97M-V": 7.0}, "spread_in_decades": 1.6}]}, {"of": "Backwards from the path's end over the saddle. The molecule can desorb instead, so this doesn't rank gases by how readily they react.", "rates": [{"celsius": 100, "log10_per_second": {"r²SCAN+rVV10": -2.0, "HSE06-D3(BJ)": -2.0, "rev-vdW-DF2": 0.0, "RPBE": null, "ωB97M-V": -4.6}, "spread_in_decades": 4.6}, {"celsius": 200, "log10_per_second": {"r²SCAN+rVV10": 1.0, "HSE06-D3(BJ)": 1.0, "rev-vdW-DF2": 2.6, "RPBE": null, "ωB97M-V": -1.0}, "spread_in_decades": 3.6}, {"celsius": 300, "log10_per_second": {"r²SCAN+rVV10": 3.0, "HSE06-D3(BJ)": 3.0, "rev-vdW-DF2": 4.3, "RPBE": null, "ωB97M-V": 1.3}, "spread_in_decades": 3.0}, {"celsius": 400, "log10_per_second": {"r²SCAN+rVV10": 4.4, "HSE06-D3(BJ)": 4.4, "rev-vdW-DF2": 5.5, "RPBE": null, "ωB97M-V": 2.9}, "spread_in_decades": 2.6}]}]}, "notes": ["Where two minima follow each other on the path, the saddle between them wasn't located. They can differ in conformation or in bonding."], "states": {"about": "All of these are r²SCAN+rVV10's, unless a key names another method. An atom's number is its place in the cell, and a bonded neighbour is any atom within about 1.3 times the sum of the covalent radii, which at a saddle can be a mere contact. Energies count from the surface before the step, with any arriving gas far away. An imaginary wavenumber is from DFT's curvature along a direction that the optimiser's model gave, so its size is a lower limit. Stiff vibrations are the harmonic ones above 1300 cm⁻¹, of the atoms around the reacting bonds alone. A slab's gap and edges are those of the whole thin slab at its k-points, surface states and underside included, so they aren't the material's own. Where a molecule has no bound empty level, its LUMO is a state of its box. The dipole is the whole cell's, and is positive where its positive end is on top.", "in_order": [{"state": "the surface before the step", "is": "a minimum", "lengths_Å": {"O124–H144": 0.96, "H151–O124": 2.08, "O128–H151": 0.97}, "stiff_vibrations_per_cm": [3613, 3894], "bonded_neighbours_Å": {"O124": "H144 0.96, Al110 1.82, Al103 1.93", "O128": "H151 0.97, Al109 1.82, Al100 1.93", "H144": "O124 0.96", "H151": "O128 0.97"}, "bader_charges_e": {"O124": -1.44, "O128": -1.5, "H144": 0.57, "H151": 0.62}, "gap_eV": {"r²SCAN+rVV10": 5.0, "HSE06-D3(BJ)": 5.69}, "band_edges_from_the_vacuum_eV": {"r²SCAN+rVV10": {"highest_filled": -5.57, "lowest_empty": -0.57}, "HSE06-D3(BJ)": {"highest_filled": -6.32, "lowest_empty": -0.63}}, "dipole_e_Å": 0.84}, {"state": "the arriving gas", "is": "a molecule of SiC₈H₂₂N₂", "lengths_Å": {"Si155–N160": 1.71}, "bonded_neighbours_Å": {"Si155": "H156 1.49, H157 1.49, N160 1.71, N175 1.71", "N160": "C161 1.45, C159 1.46, Si155 1.71"}, "bader_charges_e": {"Si155": 3.02, "N160": -1.55}, "homo_lumo_gap_eV": {"r²SCAN+rVV10": 4.79, "HSE06-D3(BJ)": 5.15}}, {"state": "the adsorbed complex", "is": "a minimum off the path, the lowest that was found with the gas whole, which may lie at another site", "energy_eV": -0.8, "lengths_Å": {"Si155–N160": 1.71, "H156–H137": 1.97, "H170–H134": 2.11}, "bonded_neighbours_Å": {"H134": "O113 0.96", "H137": "O116 0.96", "Si155": "H157 1.49, H156 1.49, N160 1.71, N175 1.71", "H156": "Si155 1.49", "N160": "C161 1.45, C159 1.46, Si155 1.71", "H170": "C162 1.09"}, "bader_charges_e": {"H134": 0.57, "H137": 0.57, "Si155": 3.02, "H156": -0.71, "N160": -1.56, "H170": 0.0, "sum over the atoms from the gas": 0.01}, "gap_eV": {"r²SCAN+rVV10": 4.4, "HSE06-D3(BJ)": 4.92}, "dipole_e_Å": 0.89}, {"state": "the path's start", "is": "a minimum", "energy_eV": -0.63, "lengths_Å": {"H144–N160": 2.41, "Si155–O128": 1.92, "O124–H144": 0.96, "H151–O124": 2.14, "Si155–N160": 1.77, "O128–H151": 0.99}}, {"state": "the saddle", "is": "a saddle", "energy_eV": -0.17, "lengths_Å": {"H144–N160": 1.91, "Si155–O128": 1.81, "O124–H144": 0.99, "H151–O124": 1.22, "Si155–N160": 1.82, "O128–H151": 1.29}, "angles_deg": {"O124–H144–N160": 147, "Si155–N160–H144": 96, "N160–Si155–O128": 111, "H151–O128–Si155": 100}, "imaginary_wavenumber_per_cm": 998, "bonded_neighbours_Å": {"O124": "H144 0.99, H151 1.22, Al110 1.88, Al103 2.12", "O128": "Si155 1.81, Al109 1.91, Al100 2.11", "H144": "O124 0.99", "H151": "O124 1.22", "Si155": "H157 1.53, H156 1.55, N175 1.78, N160 1.82, O128 1.81", "N160": "C161 1.47, C159 1.47, Si155 1.82"}, "bader_charges_e": {"O124": -1.41, "O128": -1.61, "H144": 0.61, "H151": 0.63, "Si155": 3.08, "N160": -1.44}, "gap_eV": {"r²SCAN+rVV10": 4.09, "HSE06-D3(BJ)": 4.63}, "dipole_e_Å": 0.52}, {"state": "intermediate 1", "is": "a minimum", "energy_eV": -1.17, "lengths_Å": {"H144–N160": 1.04, "Si155–O128": 1.67, "O124–H144": 1.73, "H151–O124": 0.97, "Si155–N160": 2.12, "O128–H151": 2.25}, "bonded_neighbours_Å": {"O124": "H151 0.97, Al110 1.83, Al103 1.93", "O128": "Si155 1.67, Al109 1.84, Al100 2.04", "H144": "N160 1.04", "H151": "O124 0.97", "Si155": "H157 1.51, H156 1.53, O128 1.67, N175 1.77, N160 2.12", "N160": "H144 1.04, C161 1.48, C159 1.48, Si155 2.12"}, "bader_charges_e": {"O124": -1.48, "O128": -1.7, "H144": 0.47, "H151": 0.62, "Si155": 3.06, "N160": -1.23}, "gap_eV": {"r²SCAN+rVV10": 4.3, "HSE06-D3(BJ)": 4.76}, "dipole_e_Å": 0.99}, {"state": "the path's end", "is": "a minimum", "energy_eV": -1.37, "lengths_Å": {"H144–N160": 1.01, "Si155–O128": 1.63, "O124–H144": 2.23, "H151–O124": 0.97, "Si155–N160": 3.61, "O128–H151": 2.32}, "bonded_neighbours_Å": {"O124": "H151 0.97, Al110 1.82, Al103 1.90", "O128": "Si155 1.63, Al109 1.84, Al100 2.01", "H144": "N160 1.01", "H151": "O124 0.97", "Si155": "H157 1.48, H156 1.49, O128 1.63, N175 1.73", "N160": "H144 1.01, C159 1.46, C161 1.46"}, "bader_charges_e": {"O124": -1.49, "O128": -1.7, "H144": 0.4, "H151": 0.62, "Si155": 3.06, "N160": -1.07}, "gap_eV": {"r²SCAN+rVV10": 4.17, "HSE06-D3(BJ)": 4.81}, "dipole_e_Å": 0.72}, {"state": "the surface after the step", "is": "a minimum", "lengths_Å": {"Si155–O128": 1.62, "H151–O124": 0.97, "O128–H151": 2.31}, "stiff_vibrations_per_cm": [2100, 2235, 3673], "bonded_neighbours_Å": {"O124": "H151 0.97, Al110 1.81, Al103 1.90", "O128": "Si155 1.62, Al109 1.84, Al100 2.02", "H151": "O124 0.97", "Si155": "H157 1.48, H156 1.50, O128 1.62, N175 1.73"}, "bader_charges_e": {"O124": -1.49, "O128": -1.7, "H151": 0.61, "Si155": 3.06}, "gap_eV": {"r²SCAN+rVV10": 4.76, "HSE06-D3(BJ)": 5.32}, "band_edges_from_the_vacuum_eV": {"r²SCAN+rVV10": {"highest_filled": -5.33, "lowest_empty": -0.57}, "HSE06-D3(BJ)": {"highest_filled": -5.99, "lowest_empty": -0.68}}, "dipole_e_Å": 0.83}, {"state": "the leaving gas", "is": "a molecule of C₄H₁₁N", "lengths_Å": {"H144–N160": 1.02}, "bonded_neighbours_Å": {"H144": "N160 1.02", "N160": "H144 1.02, C161 1.45, C159 1.46"}, "bader_charges_e": {"H144": 0.33, "N160": -1.04}, "homo_lumo_gap_eV": {"r²SCAN+rVV10": 5.15, "HSE06-D3(BJ)": 5.58}}]}, "structures": {"about": "Positions in Å of the reacting groups and the atoms that hold them, with the vacuum along +z. The slab is periodic in its plane, so two bonded atoms may be printed a cell apart. The minima and saddles are r²SCAN+rVV10's.", "the path's start": "Al100 1.75 5.21 11.33; Al103 5.40 8.29 11.41; Al109 3.59 3.08 11.70; Al110 2.69 7.79 11.73; O124 4.22 7.32 12.55; O128 3.30 4.63 12.79; H144 4.34 7.29 13.50; H151 4.11 5.18 12.62; Si155 3.26 4.55 14.71; H156 1.80 4.98 14.60; H157 4.71 4.12 14.63; C158 2.91 8.43 15.93; C159 2.68 6.94 16.11; N160 3.68 6.08 15.48; C161 5.04 6.33 15.96; C162 5.24 6.02 17.45; H163 3.82 8.77 16.42; H164 2.97 8.70 14.87; H165 2.08 8.99 16.36; H166 2.60 6.72 17.18; H167 1.70 6.67 15.68; H168 5.72 5.70 15.38; H169 5.34 7.36 15.76; H170 6.29 6.14 17.72; H171 4.94 5.00 17.67; H172 4.66 6.69 18.08; C173 0.98 3.41 17.10; C174 1.40 2.74 15.80; N175 2.79 2.99 15.41; C176 3.75 2.21 16.20; C177 3.71 0.71 15.96; H178 1.09 4.49 17.02; H179 1.59 3.07 17.94; H180 -0.06 3.18 17.34; H181 1.23 1.66 15.86; H182 0.75 3.09 14.99; H183 4.75 2.58 15.95; H184 3.62 2.41 17.27; H185 2.76 0.27 16.27; H186 3.86 0.47 14.90; H187 4.49 0.21 16.53", "the saddle": "Al100 1.74 5.20 11.36; Al103 5.42 8.27 11.36; Al109 3.60 3.18 11.73; Al110 2.64 7.79 11.70; O124 4.15 7.09 12.58; O128 3.28 4.77 12.73; H144 4.19 7.15 13.57; H151 3.90 5.89 12.55; Si155 3.29 4.71 14.54; H156 1.83 5.22 14.57; H157 4.73 4.20 14.56; C158 3.25 8.65 15.91; C159 2.88 7.17 15.93; N160 3.84 6.30 15.24; C161 5.18 6.38 15.81; C162 5.29 5.93 17.27; H163 4.16 8.86 16.48; H164 3.40 9.00 14.88; H165 2.45 9.24 16.35; H166 2.74 6.85 16.98; H167 1.91 7.04 15.45; H168 5.85 5.77 15.21; H169 5.57 7.41 15.72; H170 6.33 5.93 17.59; H171 4.89 4.92 17.38; H172 4.74 6.59 17.94; C173 1.04 3.86 17.10; C174 1.38 3.07 15.84; N175 2.76 3.22 15.38; C176 3.70 2.41 16.16; C177 3.61 0.91 15.89; H178 1.16 4.93 16.91; H179 1.70 3.58 17.92; H180 0.02 3.67 17.42; H181 1.17 2.01 16.00; H182 0.70 3.37 15.03; H183 4.71 2.75 15.92; H184 3.56 2.59 17.23; H185 2.63 0.51 16.14; H186 3.82 0.68 14.84; H187 4.34 0.38 16.51", "the path's end": "Al100 1.77 5.18 11.42; Al103 5.39 8.30 11.40; Al109 3.57 3.11 11.71; Al110 2.71 7.78 11.71; O124 4.24 7.38 12.60; O128 3.15 4.57 12.75; H144 3.22 8.29 14.35; H151 4.50 6.45 12.67; Si155 3.21 4.58 14.37; H156 1.96 5.25 14.86; H157 4.42 5.30 14.82; C158 2.60 10.48 15.89; C159 2.10 9.04 15.87; N160 3.04 8.06 15.33; C161 4.31 7.95 16.03; C162 4.17 7.20 17.34; H163 3.40 10.63 16.61; H164 2.99 10.75 14.90; H165 1.79 11.17 16.15; H166 1.80 8.73 16.88; H167 1.19 8.98 15.25; H168 4.98 7.41 15.36; H169 4.78 8.93 16.22; H170 5.15 7.07 17.82; H171 3.74 6.21 17.17; H172 3.53 7.73 18.05; C173 1.61 2.77 17.06; C174 2.00 2.45 15.62; N175 3.26 3.06 15.19; C176 4.45 2.65 15.94; C177 4.71 1.15 15.92; H178 1.55 3.85 17.20; H179 2.32 2.37 17.77; H180 0.63 2.34 17.29; H181 2.04 1.36 15.49; H182 1.22 2.79 14.93; H183 5.31 3.18 15.52; H184 4.39 2.99 16.99; H185 3.93 0.60 16.46; H186 4.73 0.77 14.89; H187 5.66 0.93 16.40"}, "run_times": ["search for the step's paths with the learned potential PET-MAD and D3(BJ) (187 atoms): 10,794 s on 16 vCPUs (AMD EPYC).", "first guesses at the step's saddles with the learned potential PET-MAD and D3(BJ) (187 atoms): 1,121 s on 16 vCPUs (AMD EPYC).", "searches for saddles and their ends with a learned potential, and not DFT, 3 runs (187 atoms): 49 to 255 s each on one shared H100.", "turning groups about their bonds, with no energies: 3 s on 4 vCPUs (AMD EPYC).", "relaxations with a learned potential, and not DFT, 2 runs (171 to 187 atoms): 40 to 54 s each on one shared H100.", "checks of the proposed structures with the learned potential PET-MAD and D3(BJ), 2 runs (187 atoms): 101 to 817 s each on 8 vCPUs (Intel Xeon).", "r²SCAN+rVV10 relaxation in our DFT code, with the learned potential PET-MAD choosing the steps, 10 runs (154 to 187 atoms): 34 to 141 s each on 16 vCPUs (AMD EPYC, Intel Xeon).", "r²SCAN+rVV10 single point in our DFT code, with a search for lower electronic states, 14 runs (154 to 187 atoms): 51 to 103 s each on 16 vCPUs (AMD EPYC).", "r²SCAN+rVV10 relaxation of a molecule in our DFT code, with the learned potential PET-MAD choosing the steps (33 atoms): 34 s on 16 vCPUs (AMD EPYC).", "r²SCAN+rVV10 single point of a molecule in our DFT code, with a search for lower electronic states (33 atoms): 33 s on 16 vCPUs (AMD EPYC).", "r²SCAN+rVV10 search for saddles and their ends in our DFT code, with the learned potential PET-MAD choosing the steps, 2 runs (187 atoms): 371 to 2,134 s each on 16 vCPUs (AMD EPYC).", "search for the lowest product with the learned potential PET-MAD and D3(BJ) (187 atoms): 660 s on 16 vCPUs (AMD EPYC).", "r²SCAN+rVV10 relaxation of a molecule in our DFT code, with the learned potential PET-MAD choosing the steps, 2 runs (16 atoms): 29 to 35 s each on 8 vCPUs (AMD EPYC).", "r²SCAN+rVV10 single point of a molecule in our DFT code, with a search for lower electronic states, 2 runs (16 atoms): 48 to 55 s each on 8 vCPUs (AMD EPYC).", "rev-vdW-DF2 single point in our DFT code, with a search for lower electronic states, 2 runs (154 to 171 atoms): 34 to 59 s each on 16 vCPUs (AMD EPYC).", "RPBE single point in our DFT code, with a search for lower electronic states, 2 runs (154 to 171 atoms): 23 to 49 s each on 16 vCPUs (AMD EPYC).", "HSE06-D3(BJ) single point in our DFT code, with a search for lower electronic states, 2 runs (154 to 171 atoms): 14 to 17 s each on one H200.", "ωB97M-V single point in our DFT code, with a search for lower electronic states, 2 runs (154 to 171 atoms): 25 to 31 s each on one H200.", "rev-vdW-DF2 single point of a molecule in our DFT code, with a search for lower electronic states (33 atoms): 24 s on 16 vCPUs (AMD EPYC).", "RPBE single point of a molecule in our DFT code, with a search for lower electronic states (33 atoms): 16 s on 16 vCPUs (AMD EPYC).", "HSE06-D3(BJ) single point of a molecule in our DFT code, with a search for lower electronic states (33 atoms): 10 s on one H200.", "ωB97M-V single point of a molecule in our DFT code, with a search for lower electronic states (33 atoms): 15 s on one H200.", "rev-vdW-DF2 single point of a molecule in our DFT code, with a search for lower electronic states (16 atoms): 33 s on 8 vCPUs (AMD EPYC).", "RPBE single point of a molecule in our DFT code, with a search for lower electronic states (16 atoms): 21 s on 8 vCPUs (AMD EPYC).", "HSE06-D3(BJ) single point of a molecule in our DFT code, with a search for lower electronic states (16 atoms): 42 s on 8 vCPUs (AMD EPYC).", "ωB97M-V single point of a molecule in our DFT code, with a search for lower electronic states (16 atoms): 83 s on 8 vCPUs (AMD EPYC).", "rev-vdW-DF2 single points on 5 structures in our DFT code, with a search for lower electronic states (187 atoms): 314 s on 16 vCPUs (AMD EPYC).", "RPBE single points on 5 structures in our DFT code, with a search for lower electronic states (187 atoms): 176 s on 16 vCPUs (AMD EPYC).", "HSE06-D3(BJ) single points on 5 structures in our DFT code, with a search for lower electronic states (187 atoms): 73 s on one H100.", "ωB97M-V single points on 5 structures in our DFT code, with a search for lower electronic states (187 atoms): 135 s on one H200.", "r²SCAN+rVV10 force constants by finite differences in our DFT code, 7 runs (33 to 187 atoms): 310 to 1,241 s each on 16 vCPUs (AMD EPYC).", "r²SCAN+rVV10 force constants by finite differences in our DFT code (16 atoms): 254 s on 8 vCPUs (AMD EPYC)."]}